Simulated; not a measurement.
{"formula": "BaAu2Se2", "space_group": "I4_1/amd", "property": "Bader charges", "method": {"name": "r²SCAN+rVV10, with Bader's analysis of the density", "program": "our DFT code", "known_error": "In our tests on over 100 crystals, our DFT code's and VASP's mean charges of an element differed by 0.01 e in the median, and by about 0.3 e at most, in perchlorates, where our DFT code's match a calculation with all the electrons."}, "notes": ["A Bader charge is not an oxidation state: in a salt it's usually smaller, and in an alloy it also counts how the atoms share the space.", "Our own script averages the atoms' charges, and gives any maximum of the density on a bond between two like atoms of a non-metal or metalloid to those atoms.", "The values leave out spin–orbit coupling.", "The remaining notes are on the crystal's structure and ground state.", "The gap in r²SCAN+rVV10 is typically 20 to 30% too narrow, by our tests."], "structure": {"origin_choice": 2, "cell": {"a": 6.562, "c": 13.436}, "sites": [["Ba", "4a", 0, 0.75, 0.125], ["Au", "8d", 0, 0, 0.5], ["Se", "8e", 0, 0.25, 0.1169]], "relaxed_in": "r²SCAN+rVV10", "starting_structure": "a calculated one, made by putting other elements into a structure from the Materials Project or the Crystallography Open Database and relaxing it with the learned potential PET-OMat"}, "values": {"mean_charges_e": {"Ba": 1.48, "Au": -0.06, "Se": -0.68}, "mean_basin_volumes_Å3": {"Ba": 27.1, "Au": 29.3, "Se": 29.5}}, "ground_state": {"method": "r²SCAN+rVV10", "program": "our DFT code", "energy_above_hull_meV_per_atom": 22, "magnetic_order": "none"}, "run_times": {"this_property": ["Our DFT code, r²SCAN+rVV10 single point with Bader charges (10 atoms, 147 k-points): 23 s on 4 vCPUs (AMD EPYC)."]}}